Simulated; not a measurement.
{"formula": "ScPt2Au", "space_group": "P4/mmm", "property": "electric field gradients and quadrupole couplings", "method": {"name": "r²SCAN", "program": "dft", "known_error": "These runs use's own PAW data, which differ from the ground state's."}, "notes": ["The gradients are for atoms at rest. Vzz is the tensor's principal value of largest size. A coupling is the size of eQVzz/h, for the isotope's tabulated quadrupole moment Q (Stone, IAEA, INDC(NDS)-0833, 2021).", "Spin–orbit coupling is left out, which can move the gradients at and beside Pt and Au. In our tests it moved some heavy elements' by next to nothing, and Bi's in Bi₂Se₃ by over half.", "We haven't compared a gradient at Pt with measurement, so the known error doesn't cover it."], "caution": "Some of these results are doubtful; see the notes after them.", "structure": {"cell": {"a": 4.083, "c": 3.912}, "sites": [["Sc", "1a", 0, 0, 0], ["Pt", "2e", 0, 0.5, 0.5], ["Au", "1c", 0.5, 0.5, 0]], "relaxed_in": "r²SCAN", "starting_structure": "a calculated one from the Alexandria database"}, "values": {"sites": {"Sc": {"Vzz_1e21_V_per_m2": -0.91, "asymmetry": 0.0, "isotope": "45Sc", "quadrupole_coupling_size_MHz": 4.83, "highest_NQR_line_MHz": 1.03}, "Pt": {"Vzz_1e21_V_per_m2": -11.5, "asymmetry": 0.89}, "Au": {"Vzz_1e21_V_per_m2": -9.08, "asymmetry": 0.0, "Vzz_axis": "along c", "isotope": "197Au", "quadrupole_coupling_size_MHz": 120, "highest_NQR_line_MHz": 60.0}}}, "ground_state": {"method": "r²SCAN", "program": "dft", "energy_above_hull_meV_per_atom": 6, "magnetic_order": "none"}, "notes_on_the_results": {"notes": ["By Löwdin's projections in the DFT code, Au's d orbitals hold 9.59 electrons, and dxy + dx²−y² − (dxz + dyz)/2 − dz² is −0.01, with z along the axis of Vzz. These counts move charge from anions to cations, so they compare only between sites with like neighbours, and to about 0.03 electron. A positive imbalance makes Vzz more positive, but uneven p orbitals, which aren't counted, often outweigh it.", "The gradient at Pt is what is left of large parts that cancel.", "The gradient at Au is less sure than the known error says. Those of linear gold(I) were 11 to 38% too small, and those of square-planar gold(III) up to 1.9 mm/s off, most of all where the measured one is near zero.", "At Sc and Pt, a coarser mesh of k-points may change the gradient by up to a quarter, or by 0.04 × 10²¹ V/m² where it is small.", "Where the asymmetry is near 1, Vzz's sign and axis say little."]}, "run_times": {"this_property": ["r²SCAN single point with electric field gradients (4 atoms, 15,200 k-points): 44 s on 4 vCPUs (Intel Xeon).", "r²SCAN single point with electric field gradients on a coarser k-mesh as a check (4 atoms, 5,880 k-points): 52 s on 4 vCPUs (Intel Xeon).", "r²SCAN single point (4 atoms, 3,168 k-points): 20 s on 4 vCPUs (AMD EPYC).", "Together these used 7.7 vCPU-minutes."]}}